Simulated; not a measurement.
{"formula": "Sr2Ga3Al4Ge", "space_group": "P-4m2", "property": "plasma frequency and Fermi velocity", "method": {"name": "r²SCAN", "program": "The DFT code and BoltzTraP2 26.3.1", "known_error": "In our tests on 28 metals, its plasma frequencies missed the measured ones by 13% in the median and were mostly too high, most of all in the magnets Fe and FeSn, at 1.7 and 2.6 times the measured."}, "notes": ["BoltzTraP2 interpolated the bands from 4185 irreducible k-points. The sums over the Fermi surface are at 300 K, without spin–orbit coupling. The plasma frequency is Drude's, unscreened. All electrons are taken to have one mean free path λ, which isn't calculated. Correlations that make electrons heavier are left out."], "values": {"plasma_frequency_eV": 4.92, "rms_fermi_velocity_1e5_m_per_s": 9.46, "resistivity_times_mean_free_path_1e-16_ohm_m2": 21.3, "lowest_plasma_frequency_eV": 1.68, "highest_plasma_frequency_eV": 5.91, "resistivity_times_mean_free_path_along_best_axis_1e-16_ohm_m2": 15.2, "resistivity_times_mean_free_path_along_worst_axis_1e-16_ohm_m2": 112}, "structure": {"cell": {"a": 4.48, "c": 10.654}, "sites": [["Sr", "2g", 0, 0.5, 0.2463], ["Ga", "1a", 0, 0, 0], ["Ga", "2g", 0, 0.5, 0.6338], ["Al", "1c", 0.5, 0.5, 0.5], ["Al", "1d", 0, 0, 0.5], ["Al", "2g", 0, 0.5, 0.8727], ["Ge", "1b", 0.5, 0.5, 0]], "relaxed_in": "r²SCAN", "starting_structure": "a calculated one from the Alexandria database"}, "ground_state": {"method": "r²SCAN", "program": "dft", "energy_above_hull_meV_per_atom": 62, "magnetic_order": "none"}, "notes_on_the_results": {"notes": ["The plasma frequency is 5.91 eV in the ab plane and 1.68 along c, with a root mean square of 4.92. On their own k-mesh, these sums have 0.22 states per eV and atom at the Fermi level.", "The resistivity times λ is 15.2 × 10⁻¹⁶ Ω m² in the ab plane and 112 along c, with a harmonic mean of 21.3."]}, "run_times": {"this_property": ["r²SCAN single point with band energies (10 atoms, 216 k-points, bands at 50 k-points): 16 s on 4 vCPUs (AMD EPYC).", "r²SCAN single point with band energies, 11 runs (10 atoms, 216 k-points): from 11 s (bands at 105 k-points) to 49 s (bands at 2,092 k-points) on 16 vCPUs (AMD EPYC), summing to 4.6 min.", "BoltzTraP2, band interpolation and Boltzmann transport, 5 runs (10 atoms, 5 bands): from 7 s (50 irreducible k-points) to 26 s (1,560 irreducible k-points) on 4 vCPUs (AMD EPYC), summing to 62 s.", "BoltzTraP2, band interpolation and Boltzmann transport (10 atoms, 5 bands, 4,185 irreducible k-points): 89 s on 32 vCPUs (AMD EPYC).", "Together these used 2.1 vCPU-hours."]}}